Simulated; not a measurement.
{"subject": "Diffusion of one W adatom on W(110) under 1.5% of biaxial compression", "series": ["Adatoms on W(110) under 1.5% of biaxial compression, in which the adatom changes", "W adatoms on W(110), under strain, in which the biaxial strain changes"], "substrate": "The cell has W₆₄ and one adatom, in 10.79 × 10.79 Å at 109°, and is 22.2 Å high. It was cut from the bcc crystal (a = 3.162 Å in r²SCAN+rVV10), with close-packed rows along x, and its lowest 32 atoms are held. The clean slab was relaxed in each semilocal method, also from one random shake, which found nothing lower by over 0.02 eV. No other reconstruction was tried, whatever the real face does.", "method": {"r²SCAN+rVV10": "Plane-wave PAW in the DFT code, with a cutoff of 450 eV (the middle of a smooth one), 3 × 3 k-points centred on Γ, Gaussian smearing of 0.15 eV extrapolated to zero, and a dipole correction. Sites and saddles were run without spin, unless a test of each found a lower magnetic state. Each site and saddle is converged to 0.03 eV/Å on DFT's own forces, and each saddle's DFT curvature along its path is negative or nearly zero, unless a doubt says otherwise. Forces had an SCF tolerance of 1e-6 eV an atom, which is looser than the default. Each energy had the default, and the program's search for lower electronic states.", "PBEsol": "Converged in the same way at its own lattice constant (-0.2%), with a cutoff of 420 eV. Its points began at r²SCAN+rVV10's, and it had no search of its own for other sites or paths.", "RPBE": "Converged in the same way at its own lattice constant (+1.1%), with a cutoff of 420 eV. Its points began at r²SCAN+rVV10's, and it had no search of its own for other sites or paths.", "search": "The learned potential PET-MAD-S v1.6.0 and then PET-OMat-S v1.0.0, corrected to this case's 10 r²SCAN+rVV10 points, proposed the structures. From 6 unlike places it found 1 site and traced 2 paths between sites, and 2 exchanges with one surface atom, of which DFT followed the lowest if it came within about 0.6 eV of the hops. Every energy here is DFT's, but which sites a saddle joins, and the stability of each point in other directions, rest on that corrected potential.", "left_out": "The energies have no zero-point or thermal part, and no spin–orbit coupling. The cell is neutral, and the surface has no defects but those named."}, "known_errors": ["No measurement on a strained, capped, alloyed or partly covered metal was compared. Against 87 measured barriers on flat faces, mostly of metals, r²SCAN+rVV10's median error is 26% (0.08 eV), more often too high than too low, which misses our mark of 20%. Between cases that share an adatom or a substrate and differ by over 0.1 eV, it has the right order in 169 of 186 pairs, with a mean error of 47% of the mean difference. The measurements have errors too, and those of different laboratories sometimes differ severalfold. On the 67 that all three have, the median errors are 25% in r²SCAN+rVV10, 26% in PBEsol and 19% in RPBE.", "Against 26 measured adsorption energies of metal atoms, nearly all on metals, r²SCAN+rVV10's median error is 26% (0.53 eV; always guessing the measured median gives 15%), and it binds too strongly in 21. That misses our mark of 10%.", "A harder search from other starts, begun on another potential, was made for 24 random cases of this sort. It changed none of 31 barriers by over 0.03 eV, and 2 more had a value in only one of the searches. Rearranged structures are only met by chance, and it met one over 0.1 eV below the usual search's lowest in 1 of those cases. In one its lowest site was 1.6 eV (20%) higher.", "In 15 random cases on flat metals, two more layers with a finer k-mesh and more vacuum changed barriers by a mean of 0.01 eV (2% of their mean size) and at most 0.03 eV, and adsorption energies by a mean of 0.04 eV (1% or less of their mean size) and at most 0.14 eV. In 1 case the larger cell gave no barrier. In one more the two cells' lowest sites were unlike structures, 2.8 eV apart.", "In 11 random cases on flat metals, a wider cell changed barriers by a mean of 0.01 eV (3% of their mean size) and at most 0.07 eV, and adsorption energies by a mean of 0.04 eV (1% of their mean size) and at most 0.11 eV. In one more the two cells' lowest sites were unlike structures, 1.1 eV apart."], "meanings": "An adsorption energy is from the clean slab and the free atom, and is negative where the atom binds. A barrier for hopping is the highest saddle on the lowest route that was found from the adatom's lowest site to a copy of it, less that site's energy. A structure counts as rearranged, and not as a site, if an atom of the slab has left its place, or if the adatom lies over 2 Å below where it would touch the slab from above (by covalent radii).", "energies_eV": {"barrier for hopping, in the easiest direction": {"r²SCAN+rVV10": 0.957, "PBEsol": 0.939, "RPBE": 0.906}, "adsorption energy": {"r²SCAN+rVV10": -6.887, "PBEsol": -7.597, "RPBE": -6.42}}, "agreement_between_methods": ["The barrier for hopping spans 0.051 eV among these 3 methods, or 5% of their mean size.", "The adsorption energy spans 1.177 eV among these 3 methods, or 17% of their mean size.", "They agree on the sign of each energy that more than one of them gives."], "rates_per_second": {"about": "At 25, 100, 250 and 400 °C, for crossing one copy of that saddle from the site that its barrier counts from, by transition-state theory with no tunnelling or recrossing. Every method takes r²SCAN+rVV10's prefactors, which treat the adatom alone, on a held slab, as a quantum harmonic oscillator. The prefactors haven't been checked against measurements, and an error of 0.1 eV in a barrier changes a rate 49-fold at 25 °C and 5.6-fold at 400 °C.", "hopping, in the easiest direction": {"prefactor": "1.6e12, 1.6e12, 1.6e12, 1.6e12 (from vibrations of 1.6, 3.6 and 5.9 THz at the site, and 3.4 and 5.9 THz across the saddle)", "r²SCAN+rVV10": "1.1e-4, 2.0e-1, 9.9e2, 1.1e5", "PBEsol": "2.2e-4, 3.4e-1, 1.5e3, 1.5e5", "RPBE": "8.0e-4, 9.5e-1, 3.1e3, 2.7e5", "fastest_over_slowest": "7.3, 4.9, 3.1, 2.4"}}, "routes_in_r²SCAN+rVV10": {"barrier for hopping, in the easiest direction": "Routes of this height span the whole plane. On the corrected potential one of them has 1 move, of 2.7 Å, and advances by (-2.7, 0.0) Å."}, "sites_and_saddles_in_r²SCAN+rVV10": {"lowest site": {"place": "a long bridge (the lattice's own site)", "nearest_neighbours_A": "2 W at 2.45, 1 W at 2.76, 1 W at 2.77", "height_over_the_clean_slab's_outermost_atom_A": 1.86, "most_displaced_atom_of_the_slab": "W, by 0.13 Å", "adatom's_Bader_charge_e": -0.19, "adatom's_Hirshfeld_moment_muB": 0.0, "change_in_the_work_function_eV": -0.58, "atoms_around_the_adatom_A": "W 0.00 0.00 0.00; W -0.92 -1.30 -1.86; W 0.92 1.30 -1.86; W -1.76 1.24 -1.73; W 1.76 -1.24 -1.73; W 0.00 0.00 -4.06"}, "saddle of the hop": {"energy_over_the_lowest_site_eV": 0.957, "place": "a short bridge", "nearest_neighbours_A": "2 W at 2.39", "height_over_the_clean_slab's_outermost_atom_A": 1.89, "most_displaced_atom_of_the_slab": "W, by 0.11 Å", "adatom's_Bader_charge_e": -0.14, "adatom's_Hirshfeld_moment_muB": 0.0, "change_in_the_work_function_eV": -0.54, "adatom's_rough_share_of_the_motion_along_the_path": 0.93, "atoms_around_the_adatom_A": "W 0.00 0.00 0.00; W -0.46 1.35 -1.92; W 0.46 -1.35 -1.92; W -2.20 -1.24 -1.81; W 2.20 1.23 -1.81; W -3.15 1.29 -1.85; W 3.15 -1.29 -1.85"}}, "clean_surface": {"work_function_eV": {"r²SCAN+rVV10": 5.06, "PBEsol": 4.96, "RPBE": 4.74}, "top_layer's_d_band_centre_from_the_Fermi_level_eV": {"r²SCAN+rVV10": {"W": -0.02}}}, "free_atom": {"moment_muB": {"r²SCAN+rVV10": 6.0, "PBEsol": 6.0, "RPBE": 6.0}, "note": "Each is that method's lowest state, while the real atom has 4 unpaired electrons (by ASE's table)."}, "run_times": ["r²SCAN+rVV10 relaxation of a bulk metal in the DFT code (1 atoms): 9 s on 8 vCPUs (AMD EPYC).", "r²SCAN+rVV10 relaxation of a clean slab (64 atoms): 350 s on 16 vCPUs (AMD EPYC).", "search for sites and paths on the learned potential PET-MAD-S v1.6.0 (65 atoms): 165 s on 8 vCPUs (AMD EPYC).", "r²SCAN+rVV10 single points that steer the search in the DFT code, 3 runs (65 atoms): 132 to 313 s each on 16 vCPUs (Intel Xeon, Intel Xeon 6975P-C).", "search for sites and paths on the learned potential PET-OMat-S v1.0.0, corrected to the DFT points so far, 3 runs (65 atoms): 60 to 142 s each on 8 vCPUs (AMD EPYC, Intel Xeon).", "r²SCAN+rVV10 points that settle a minimum, and its search for lower states, in the DFT code (65 atoms): 1,028 s on 16 vCPUs (Intel Xeon Platinum 8488C).", "r²SCAN+rVV10 points that settle a saddle, and its search for lower states, in the DFT code (65 atoms): 1,450 s on 16 vCPUs (Intel Xeon).", "r²SCAN+rVV10 single point of a clean slab, with the search for lower states, in the DFT code (64 atoms): 361 s on 16 vCPUs (AMD EPYC).", "r²SCAN+rVV10 states of a free atom in the DFT code (1 atoms): 31 s on 8 vCPUs (AMD EPYC).", "r²SCAN+rVV10 single points for the adatom's vibrations in the DFT code, 2 runs (65 atoms): 177 to 424 s each on 16 vCPUs (AMD EPYC, AMD EPYC 9755).", "PBEsol relaxation of a bulk metal in the DFT code (1 atoms): 8 s on 8 vCPUs (AMD EPYC).", "PBEsol relaxation of a clean slab, 2 runs (64 atoms): 19 to 473 s each on 16 vCPUs (AMD EPYC, AMD EPYC 9755).", "PBEsol single point of a clean slab, with the search for lower states, in the DFT code (64 atoms): 272 s on 16 vCPUs (Intel Xeon 6975P-C).", "PBEsol states of a free atom in the DFT code (1 atoms): 13 s on 8 vCPUs (AMD EPYC).", "PBEsol points that settle a minimum, and its search for lower states, in the DFT code (65 atoms): 227 s on 16 vCPUs (AMD EPYC).", "PBEsol points that settle a saddle, and its search for lower states, in the DFT code (65 atoms): 272 s on 16 vCPUs (Intel Xeon).", "RPBE relaxation of a bulk metal in the DFT code (1 atoms): 7 s on 8 vCPUs (AMD EPYC).", "RPBE relaxation of a clean slab, 2 runs (64 atoms): 35 to 199 s each on 16 vCPUs (AMD EPYC, Intel Xeon 6975P-C).", "RPBE single point of a clean slab, with the search for lower states, in the DFT code (64 atoms): 560 s on 16 vCPUs (Intel Xeon).", "RPBE states of a free atom in the DFT code (1 atoms): 13 s on 8 vCPUs (AMD EPYC).", "RPBE points that settle a minimum, and its search for lower states, in the DFT code (65 atoms): 340 s on 16 vCPUs (Intel Xeon 6975P-C).", "RPBE points that settle a saddle, and its search for lower states, in the DFT code (65 atoms): 323 s on 16 vCPUs (Intel Xeon)."]}